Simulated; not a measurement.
{"formula": "SrCuScSe2S", "space_group": "Cmcm", "property": "Seebeck coefficient against doping and temperature", "of": {"carriers": "electrons"}, "method": {"name": "Boltzmann equation at a constant relaxation time, on HSE06's bands with spin–orbit coupling, as our own script fitted them to its levels and r²SCAN's", "program": "The DFT code and BoltzTraP2 26.3.1", "known_error": "In our tests on 16 doped crystals with gaps under 1 eV in r²SCAN, it missed 66 measured coefficients by 20 μV/K in the median, and nine in ten by under 70. Our checks add no k-points between the lines that a note describes, so a value can occasionally be off by several times what they show, above all where many bands cross near an edge, as in a supercell."}, "notes": ["Each mass is that of one parabolic band with as many electrons and the same conductivity or Seebeck coefficient.", "The values without an axis are for grains of all orientations side by side.", "While one sign of carrier conducts, the coefficient depends on how the relaxation time changes with energy, and not on its length. The second set of values has scattering in proportion to the density of states, which in doped crystals missed measurements by more, nearly always falling short, and sometimes had the wrong sign.", "The highest power factor is sought among the dopings of 10¹⁷ to 10²¹ per cm³ that give the coefficient the carriers' own sign, and leave the Fermi level within 0.5 eV of the gap.", "Doping only moves the Fermi level in the static crystal's bands, which is crude at 10²¹ per cm³. Phonon drag and polarons are left out, and whether the crystal can be so doped or so heated isn't calculated.", "The remaining notes are on the crystal's structure and ground state.", "r²SCAN puts Cu's and Ag's filled d levels too high, so such a compound's gap is typically 0.6 to 1.1 eV too narrow, and can close."], "values": {"net_doping_per_cm3": [1e+18, 1e+19, 1e+20, 1e+21], "seebeck_coefficient_microvolt_per_K": {"300 K": [-428, -236, -83, -25], "600 K": [-522, -326, -148, -49], "900 K": [-580, -384, -198, -71]}, "seebeck_coefficient_with_scattering_by_density_of_states_microvolt_per_K": {"300 K": [-379, -190, -51, 4], "600 K": [-467, -272, -99, -3], "900 K": [-518, -322, -137, -13]}, "seebeck_coefficient_by_axis_microvolt_per_K": {"a": {"300 K": [-431, -238, -86, -31], "600 K": [-528, -332, -155, -61], "900 K": [-590, -393, -208, -86]}, "b": {"300 K": [-426, -234, -80, -8], "600 K": [-516, -320, -140, -18], "900 K": [-567, -370, -181, -30]}, "c": {"300 K": [-424, -232, -79, -18], "600 K": [-515, -319, -140, -32], "900 K": [-569, -372, -185, -48]}}, "conductivity_over_relaxation_time_1e18_per_ohm_m_s": {"300 K": [0.05, 0.5, 4.7, 35], "600 K": [0.047, 0.47, 4.5, 34], "900 K": [0.045, 0.44, 4.3, 33]}, "conductivity_over_relaxation_time_by_axis_1e18_per_ohm_m_s": {"a": {"300 K": [0.08, 0.8, 7.8, 70], "600 K": [0.079, 0.78, 7.7, 69], "900 K": [0.077, 0.76, 7.5, 68]}, "b": {"300 K": [0.041, 0.4, 3.7, 20], "600 K": [0.038, 0.37, 3.5, 18], "900 K": [0.034, 0.34, 3.2, 17]}, "c": {"300 K": [0.029, 0.28, 2.5, 15], "600 K": [0.026, 0.26, 2.4, 14], "900 K": [0.023, 0.23, 2.2, 13]}}, "undoped_seebeck_coefficient_microvolt_per_K": {"900 K": -138}, "undoped_seebeck_coefficient_with_scattering_by_density_of_states_microvolt_per_K": {"900 K": -356}, "undoped_seebeck_coefficient_by_axis_microvolt_per_K": {"a": {"900 K": -195}, "b": {"900 K": -145}, "c": {"900 K": 27}}, "undoped_conductivity_over_relaxation_time_1e18_per_ohm_m_s": {"900 K": 0.00026}, "undoped_conductivity_over_relaxation_time_by_axis_1e18_per_ohm_m_s": {"a": {"900 K": 0.00043}, "b": {"900 K": 0.00019}, "c": {"900 K": 0.00015}}, "undoped_carriers_of_each_sign_per_cm3": {"900 K": 3300000000000000.0}, "fermi_level_above_the_conduction_band_bottom_eV": {"300 K": [-0.06, 0.0, 0.12, 0.46], "600 K": [-0.18, -0.06, 0.1, 0.45], "900 K": [-0.33, -0.15, 0.06, 0.43]}, "conductivity_mass_in_electron_masses": {"300 K": [0.56, 0.57, 0.6, 0.81], "600 K": [0.59, 0.6, 0.62, 0.83], "900 K": [0.63, 0.63, 0.66, 0.87]}, "seebeck_mass_in_electron_masses": {"300 K": [0.6, 0.6, 0.63, 0.83], "600 K": [0.62, 0.63, 0.65, 0.83], "900 K": [0.66, 0.66, 0.68, 0.82]}, "highest_power_factor_over_relaxation_time_1e10_W_per_m_K2_s": {"300 K": 3.5, "600 K": 10, "900 K": 19}, "doping_at_that_power_factor_per_cm3": {"300 K": 4e+19, "600 K": 1e+20, "900 K": 3e+20}, "seebeck_coefficient_at_that_power_factor_microvolt_per_K": {"300 K": -132, "600 K": -124, "900 K": -125}, "gap_of_these_bands_eV": 1.57}, "structure": {"cell": {"a": 3.935, "b": 13.292, "c": 9.914}, "sites": [["Sr", "4c", 0, 0.2606, 0.25], ["Cu", "4c", 0, 0.5253, 0.25], ["Sc", "4a", 0, 0, 0], ["Se", "8f", 0, 0.3635, 0.5564], ["S", "4c", 0, 0.9319, 0.25]], "relaxed_in": "r²SCAN", "starting_structure": "a calculated one from the Open Quantum Materials Database"}, "ground_state": {"method": "r²SCAN", "program": "dft", "energy_above_hull_meV_per_atom": 0, "magnetic_order": "none"}, "notes_on_the_results": {"notes": ["The bands are r²SCAN's, corrected by a fit to HSE06's own levels at 39 k-points. Near the edges the fit misses a point that is left out of it by about 6 meV, on average.", "The bands have a gap of 1.57 eV, against a gap of 0.95 eV in r²SCAN with spin–orbit coupling.", "Within 0.3 eV of their bottom, the conduction bands have minima at the zone-boundary point k = (0, 1, 0) (one valley). Here k is in the reciprocal axes of the conventional cell. Valleys with a barrier of under 15 meV between them count as one. Where two bands cross, the interpolation can make the crossing look like a valley.", "The sums count the calculated bands' states within 1.2 eV of the band edges, with BoltzTraP2's limit on the Fermi function's argument (fd._FD_XMAX) set to 60. For the second set, our script finds the mean squared velocity at each energy in bins of 0.005 meV, on up to eight randomly shifted k-meshes.", "BoltzTraP2 interpolated the bands from 553 k-points that symmetry leaves distinct, and misses further points near the edges by about 1 meV. The crystal's lattice planes lie up to 9.9 Å apart, so each k-point near a band edge was put on a line of 16 across the zone, at right angles to those planes. As a check, the sums were repeated with lines of half as many, and with a Fourier series that is smoother from one line to the next, each time with other random shifts. That changes the given tables of Seebeck coefficients and conductivities by 2% or less, with a coefficient's size taken as at least 86 μV/K and at most 500.", "The undoped values hang on the gap, and the coefficient above all on the assumption that electrons and holes have the same relaxation time. At 900 K they hold only for a perfect crystal, since a real one's defects can outnumber so few carriers. At 300 and 600 K so few carriers cross the gap that they aren't given."]}, "run_times": {"this_property": ["r²SCAN+SOC single point with band energies, 5 runs (12 atoms, 96 k-points): from 22 s (bands at 9 k-points) to 71 s (bands at 86 k-points) on 16 vCPUs (Intel Xeon), summing to 3.6 min.", "Gaussian-process model of a hybrid's correction to the bands, 3 runs: 1 s each on 4 vCPUs (AMD EPYC), summing to 3 s.", "HSE06+SOC single point with band energies, 3 runs (12 atoms, 20 k-points, light settings): from 1.9 min (bands at 9 k-points) to 2.4 min (bands at 12 k-points) on 32 vCPUs (Intel Xeon), summing to 6.5 min.", "r²SCAN+SOC single point with band energies, 5 runs (12 atoms, 96 k-points): from 44 s (bands at 85 k-points) to 58 s (bands at 86 k-points) on 16 vCPUs (Intel Xeon), summing to 4.3 min.", "BoltzTraP2, band interpolation and Boltzmann transport, 3 runs (12 atoms, 8 bands): from 15 s to 21 s (both of those: 553 irreducible k-points) on 4 vCPUs (AMD EPYC), summing to 53 s.", "BoltzTraP2, band interpolation and search for valleys (12 atoms, 8 bands, 132 irreducible k-points): 4 s on 4 vCPUs (AMD EPYC).", "Together these used 5.7 vCPU-hours."]}}